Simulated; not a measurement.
{"formula": "Y2O3", "space_group": "P-3m1", "property": "Raman spectrum", "method": {"name": "harmonic modes at Γ, from force constants, Born charges and Raman tensors by perturbation theory in r²SCAN, with Placzek's formula for a powder's areas at 532 nm and 300 K, off resonance", "program": "The DFT code, with our own scripts for the modes, their symmetries and their areas", "known_error": "In our tests on 40 insulators, half of 110 measured Raman lines were met within 1.4%, and nine in ten within 7%; the line of largest area was the one that is measured strongest in 8 of 10 crystals (whose spectra we took from memory), and no efficiency was set against a measured one."}, "notes": ["Strongest means of largest area. Widths aren't calculated, and a narrow line may stand taller.", "The remaining notes are on the crystal's structure and ground state.", "The gap in r²SCAN is typically 20 to 30% too narrow, by our tests."], "caution": "The crystal's structure or ground state is in some doubt; see the notes after the results.", "structure": {"cell": {"a": 3.656, "c": 5.847}, "sites": [["Y", "2d", "1/3", "2/3", 0.2492], ["O", "1a", 0, 0, 0], ["O", "2d", "1/3", "2/3", 0.6467]], "relaxed_in": "r²SCAN", "starting_structure": "a calculated one from the Open Quantum Materials Database"}, "values": {"lines_allowed_by_symmetry": 4, "strongest_line_cm-1": 503, "strongest_line_percent_of_area": 47, "strongest_line_efficiency_1e-9_per_cm_per_sr": 120, "total_efficiency_1e-9_per_cm_per_sr": 250, "lines": [{"frequency_cm-1": 141, "symmetry": "Eg", "area_percent_of_strongest": 57, "kinetic_energy_and_motion": "Y 95%"}, {"frequency_cm-1": 248, "symmetry": "A1g", "area_percent_of_strongest": 20, "kinetic_energy_and_motion": "Y 94%"}, {"frequency_cm-1": 482, "symmetry": "A1g", "area_percent_of_strongest": 36, "kinetic_energy_and_motion": "O 94%"}, {"frequency_cm-1": 503, "symmetry": "Eg", "area_percent_of_strongest": 100, "kinetic_energy_and_motion": "O 95%"}], "optical_modes_by_where_symmetry_allows_them": {"Raman": "2A1g + 2Eg", "infrared": "2A2u + 2Eu"}, "mean_electronic_permittivity": 4.11}, "measured": ["Measured on Y2O3 (Ia-3): electronic permittivity 3.64.", "Measured on Y2O3 (Ia-3): electronic permittivity 3.7 (square of refractive index)."], "ground_state": {"method": "r²SCAN", "program": "dft", "energy_above_hull_meV_per_atom": 55, "magnetic_order": "none"}, "notes_on_the_results": {"notes": ["For the three strongest lines, the sites with at least 15% of the kinetic energy are: O2 (95%) in the Eg line at 503 cm⁻¹; Y (95%) in the Eg line at 141 cm⁻¹; O2 (94%) in the A1g line at 482 cm⁻¹. An element's sites are numbered in the structure's order.", "A separate calculation of its harmonic spectrum, by frozen waves, found no imaginary mode at its own wavevectors.", "The remaining notes are on the crystal's structure and ground state.", "The crystal lies 55 meV per atom above another structure of this formula, a measured one (COD 1513300) in space group Ia-3."]}, "run_times": {"this_property": ["r²SCAN DFPT Γ-point phonons, permittivity and Born charges with their ground state (5 atoms, 196 k-points, further k-points of its own for the field's response): 24 s on 4 vCPUs (Intel Xeon Platinum 8175M).", "r²SCAN DFPT Raman tensors and χ⁽²⁾ with their ground state (5 atoms, 75 k-points, 144-point k-mesh for the density and further k-points of its own for the field's response): 11 s on 16 vCPUs (AMD EPYC).", "Together these used 4.5 vCPU-minutes."]}}